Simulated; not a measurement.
{"formula": "Mn4CoRu3", "space_group": "P4/mmm", "property": "optical response and colour of a metal", "method": {"name": "r²SCAN", "program": "dft", "known_error": "In our tests on 21 metals, its reflectance near 633 nm missed the measured one by 4 percentage points in the median, but by 19 to 28 in copper, TiN and AuAl₂, and in an earlier test by 38 in VN."}, "notes": ["The spectrum is that of independent particles, without local fields or spin–orbit coupling. The free electrons' damping isn't calculated, but taken as 0.1 eV. The transitions between bands are smeared by 0.1 eV, and their lifetimes, which would smooth peaks and dips, are left out.", "A reflectance is a flat surface's at normal incidence, and the colour is that of its mirror reflection in daylight. They and ε are means over polarisations. The film is free-standing and has that mean ε, and the sunlight is AM1.5G. The sphere is far smaller than the wavelength, and a value for a range is a mean over photon energy. The dip is the lowest clear local minimum from 390 to 750 nm, and its place is only rough.", "These are the figures of the magnetic order that is given, and can change much with that order. The plasma energy and colour can be far off if the moments are false.", "The lowest plasmon is taken as the first energy at which ε₁ rises through zero with an ε₂ under 2, or under 5 if that zero is sharp. The strongest peak of energy loss can lie far higher. Over 8 eV ε₁ often grazes zero, so the plasmon can be many eV wide, and another zero could have counted. Its energy hasn't been tested against measurement.", "The remaining notes are on the crystal's structure and ground state.", "r²SCAN puts the magnetic metals Cr, Fe and Co too low in energy beside many of their compounds, so one that has been made can seem unstable, most of all where that element is among its competing phases.", "r²SCAN can give a metal moments that are too large, or that the real one lacks, and can choose the wrong order.", "r²SCAN's large moments on Mn made several metals' volumes over 5% too large in our tests."], "values": {"unscreened_plasma_energy_of_free_electrons_eV": 4.29, "least_unscreened_plasma_energy_over_polarisations_eV": 3.76, "polarisation_of_plasmon_and_onset": "across c", "lowest_plasmon_eV": 9.77, "interband_onset_eV": null, "reflectance_percent": {"450 nm": 56, "550 nm": 56, "633 nm": 55, "650 nm": 55}, "permittivity_at_633_nm": {"ε1": 3.6, "ε2": 25}, "dip_in_reflectance": {"wavelength_nm": 670, "reflectance_percent": 55}, "interband_ε2": {"0.5 eV": 91, "0.75 eV": 58, "1 eV": 47, "1.25 eV": 35, "1.5 eV": 27, "2 eV": 24, "3 eV": 22, "5 eV": 9.2}, "colour_CIELAB": {"L*": 79, "a*": 0, "b*": -1, "C*": 1}, "sunlight_absorbed_by_an_opaque_piece_percent": 38, "daylight_through_a_10_nm_film_percent": 17, "width_of_hyperbolic_range_eV": 0.0, "absorption_of_a_small_sphere_in_water_um2_per_um3": {"400 to 700 nm": 10, "700 to 1350 nm": 4.6}, "mean_interband_ε2_from_800_to_2500_nm": 49}, "structure": {"cell": {"a": 2.95, "c": 11.946}, "sites": [["Mn", "2g", 0, 0, 0.1155], ["Mn", "2g", 0, 0, 0.3727], ["Co", "1c", 0.5, 0.5, 0], ["Ru", "1d", 0.5, 0.5, 0.5], ["Ru", "2h", 0.5, 0.5, 0.2463]], "relaxed_in": "r²SCAN", "starting_structure": "a calculated one from the Alexandria database"}, "ground_state": {"method": "r²SCAN", "program": "dft", "energy_above_hull_meV_per_atom": 26, "magnetic_order": "ferromagnetic"}, "notes_on_the_results": {"notes": ["The free electrons' plasma energy is 4.29 eV (4.5 across c and 3.8 along c). The plasmon is given for light polarised across c, where the crystal conducts best. That polarisation's ε₁ first rises through zero at 1.71 eV, but with an ε₂ of 22 that is too damped to count as a plasmon. The lowest zero that is sharp, or has little loss, is the plasmon at 9.77 eV.", "For light polarised across c, the ε₂ of the transitions between bands is already over 1 at 0.3 eV, the lowest energy that is looked at, so no onset is given. A clear window, in which it stays under 1 just above the plasmon, is looked for only where the plasmon lies under 5 eV.", "The absorption of a small sphere of it in water has no strong, clear peak between 0.5 and 5 eV, but rises to 52 μm² per μm³ by 5 eV. The sphere's plasmon needs ε₁ near −3.5 and a small ε₂.", "From 2.46 eV to 3.01 eV, ε₁ is negative for one polarisation and positive for another. But to count as hyperbolic it has to be larger in size than ε₂ in both, and no such range is 0.05 eV wide. Within that stretch it comes nearest at 2.70 eV, where ε is 2.1 + 24i across c and −2.2 + 24i along c."]}, "run_times": {"this_property": ["r²SCAN single point with independent-particle optics (8 atoms, 1,152 k-points, 146 bands, k·p interpolation between the k-points, spin-polarised): 5.7 min on 4 vCPUs (Intel Xeon)."]}}